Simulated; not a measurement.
{"formula": "SrFe2P2", "space_group": "I4/mmm", "property": "electric field gradients and quadrupole couplings", "method": {"name": "r²SCAN", "program": "dft", "known_error": "In our tests on 74 crystals, none a known magnet or with a U, 83 quadrupole couplings lay typically 10% from the measured ones, but small ones can be far off, and in four salts with nearly degenerate d orbitals Fe's Mössbauer splittings were mostly 1.6 to 3 times too large."}, "notes": ["The gradients are for atoms at rest. Vzz is the tensor's principal value of largest size. A coupling is the size of eQVzz/h, for the isotope's tabulated quadrupole moment Q (Stone, IAEA, INDC(NDS)-0833, 2021).", "The gradients are those of the magnetic state, whose order, uneven filling of the orbitals or slight distortion can give a site a gradient or an asymmetry that the structure's symmetry forbids. Where it makes a site's atoms differ, the largest is given. An NQR line leaves out the hyperfine field of that order, which would split it.", "The remaining notes are on the crystal's structure and ground state.", "In square sheets of Fe in tetrahedra, r²SCAN gives moments that are too large, and often a gap. Real crystals with such sheets are mostly metals, with smaller moments or, as in FeSe and LiFeAs, no magnetic order.", "r²SCAN can give a metal moments that are too large, or that the real one lacks, and can choose the wrong order."], "caution": "Some of these results are doubtful; see the notes after them.", "values": {"sites": {"Sr": {"Vzz_1e21_V_per_m2": -2.56, "asymmetry": 0.12, "Vzz_axis": "along c", "isotope": "87Sr", "quadrupole_coupling_size_MHz": 18.9, "highest_NQR_line_MHz": 3.14}, "Fe": {"Vzz_1e21_V_per_m2": 2.43, "asymmetry": 0.47}, "P": {"Vzz_1e21_V_per_m2": -0.59, "asymmetry": 0.23}}}, "structure": {"cell": {"a": 3.846, "c": 11.981}, "sites": [["Sr", "2a", 0, 0, 0], ["Fe", "4d", 0, 0.5, 0.25], ["P", "4e", 0, 0, 0.3536]], "relaxed_in": "r²SCAN", "starting_structure": "a calculated one from the Materials Project"}, "ground_state": {"method": "r²SCAN", "program": "dft", "energy_above_hull_meV_per_atom": 0, "magnetic_order": "antiferromagnetic"}, "notes_on_the_results": {"notes": ["At Fe and P, a coarser mesh of k-points may change the gradient by up to a quarter, or by 0.04 × 10²¹ V/m² where it is small.", "The remaining notes are on the crystal's structure and ground state.", "In its magnetic order, a distortion strains the crystal by up to 1.6%, which is averaged out in the structure that is given."]}, "run_times": {"this_property": ["r²SCAN single point with electric field gradients, 2 runs (10 atoms, spin-polarised): 49 s (1,152 k-points) and 2.2 min (2,200 k-points) on 16 vCPUs (AMD EPYC)."]}}